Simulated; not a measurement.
{"formula": "LaIrAsF", "space_group": "P4/nmm", "property": "relaxed structure and formation energy", "method": {"name": "r²SCAN", "program": "dft", "known_error": "On compounds other than oxides and halides in our tests, it missed measured formation enthalpies by 0.06 eV per atom and volumes by 1.6% on average. Its competing phases and elements may have used any of our builds. Put on one zero, their energies agreed within 0.13 meV per atom in nine of ten, but about one magnetic run in fifty ended in another state."}, "notes": ["A learned potential took the relaxation's first steps, and DFT finished it. No distortion of lower symmetry was looked for, except any that an order of spins or orbitals brings, so the crystal may be unstable against one.", "The values with spin–orbit coupling rest on a further run, with no atom moved. All the others leave it out.", "The hull is built from a list of measured and predicted phases of these elements, in the same method. Most of those were relaxed by a learned potential and then loosely by DFT, which in a few left the potential's cell as it was.", "In our tests the cohesive energies of 22 transition metals missed by 0.4 eV per atom on average, and a compound carries its elements' errors in proportion.", "The states at the Fermi level are averaged over about 0.1 eV.", "The formation energy is relative to double hcp La, fcc Ir, black As (not its usual form) and F₂ molecules.", "Our list of phases has no other structure of this formula, so none was compared."], "caution": "Some of these results are doubtful; see the notes after them.", "structure": {"origin_choice": 2, "cell": {"a": 4.062, "c": 8.641}, "sites": [["La", "2c", 0.25, 0.25, 0.3123], ["Ir", "2a", 0.75, 0.25, 0], ["As", "2c", 0.25, 0.25, 0.8334], ["F", "2b", 0.75, 0.25, 0.5]], "relaxed_in": "r²SCAN", "before_relaxation": {"source": "a calculated one from the Alexandria database", "space_group": "P4/nmm", "origin_choice": 2, "cell": {"a": 4.086, "c": 8.668}, "sites": [["La", "2c", 0.25, 0.25, 0.3116], ["Ir", "2a", 0.75, 0.25, 0], ["As", "2c", 0.25, 0.25, 0.8312], ["F", "2b", 0.75, 0.25, 0.5]]}}, "values": {"formation_energy_eV_per_atom": -2.135, "energy_above_hull_meV_per_atom": 50, "cohesive_energy_eV_per_atom": 5.84, "band_gap_eV": 0.0, "states_at_fermi_level_per_eV_per_atom": 0.14, "unenhanced_sommerfeld_coefficient_mJ_per_K2_per_mol_of_atoms": 0.32, "density_g_per_cm3": 9.9, "volume_Å3_per_atom": 17.82, "magnetic_order": "none", "formation_energy_with_spin_orbit_eV_per_atom": -2.127, "band_gap_with_spin_orbit_eV": 0.0, "states_at_fermi_level_with_spin_orbit_per_eV_per_atom": 0.14, "dimensions_of_bonding": 3, "is_polar": false, "nearest_neighbours_Å": {"Ir–As": 2.49, "La–F": 2.6}, "neighbours": {"La": "4 F at 2.60 Å, 4 As at 3.14 Å and 4 Ir at 3.38 Å [1 more As at 4.14 Å]", "Ir": "4 As at 2.49 Å, 4 Ir at 2.87 Å and 4 La at 3.38 Å [IrAs₄ tetrahedron]", "As": "4 Ir at 2.49 Å and 4 La at 3.14 Å", "F": "4 La at 2.60 Å"}, "lowest_mixture_of_other_formulas": [{"formula": "LaAs", "space_group": "Fm-3m", "share_of_atoms": 0.333, "formation_energy_eV_per_atom": -1.838, "structure_is_from": "the Materials Project"}, {"formula": "LaF3", "space_group": "P-3c1", "share_of_atoms": 0.333, "formation_energy_eV_per_atom": -4.508, "structure_is_from": "the Materials Project"}, {"formula": "Ir", "share_of_atoms": 0.208}, {"formula": "IrAs2", "space_group": "P2_1/c", "share_of_atoms": 0.125, "formation_energy_eV_per_atom": -0.555, "structure_is_from": "the Materials Project"}], "energy_above_that_mixture_meV_per_atom": 50}, "notes_on_the_results": {"notes": ["Through its 4 As and 4 F, La shares faces with 4 La, edges with 4 La and 4 Ir, and corners with 4 La and 8 Ir. Through its 4 As, Ir shares edges with 4 La and 4 Ir, and corners with 8 La and 4 Ir (Ir–As–Ir 109°).", "No lower state came from starting with parallel spins.", "It has no gap, as the valence and conduction bands overlap, by at least 0.28 eV.", "With spin–orbit coupling it has no gap, as the valence and conduction bands overlap by at least 0.24 eV. Without it there is none, as they overlap by at least 0.28 eV. The two overlaps come from different k-points, so a change in them needn't all be the coupling's.", "Its bands, in r²SCAN, touch or overlap only slightly, and that functional can close a real gap."]}, "run_times": {"relaxation_and_ground_state": ["The learned potential PET-MAD, first guess at the structure, which DFT may not use (8 atoms): 13 s on 4 vCPUs (AMD EPYC).", "r²SCAN single point, 5 runs (8 atoms): from 8 s (216 k-points, light settings) to 13 s (576 k-points) on 4 vCPUs (AMD EPYC), summing to 49 s.", "r²SCAN relaxation (8 atoms, 294 k-points, 7 steps): 20 s on 4 vCPUs (AMD EPYC).", "r²SCAN single point with band energies, 3 runs (8 atoms, 294 k-points): from 10 s (bands at 7 k-points) to 12 s (bands at 160 k-points) on 4 vCPUs (AMD EPYC), summing to 32 s.", "r²SCAN single point with band energies (8 atoms, 294 k-points, bands at 456 k-points): 12 s on 16 vCPUs (AMD EPYC).", "r²SCAN single point with density of states (8 atoms, 128 k-points, 1,024-point k-mesh for the density of states): 15 s on 4 vCPUs (AMD EPYC).", "r²SCAN+SOC single point with density of states (8 atoms, 128 k-points, 1,024-point k-mesh for the density of states): 15 s on 16 vCPUs (AMD EPYC).", "r²SCAN+SOC single point with band energies (8 atoms, 128 k-points, bands at 13 k-points): 22 s on 4 vCPUs (AMD EPYC).", "Together these used 17 vCPU-minutes."]}}